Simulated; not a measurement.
{"formula": "Be2SiO4", "space_group": "R-3", "property": "relaxed structure and ground state", "method": {"name": "BLYP", "program": "dft", "in_general": "The crystal is relaxed with density functional theory in a plane-wave PAW code, using BLYP, a GGA functional, with spin. DFT starts from a learned potential's guess (PET-MAD or PET-OMat) where that lies near the starting structure, and from the starting structure too where the guess goes far. A few collinear magnetic orders are tried wherever a moment survives, and the relaxation keeps the starting symmetry unless such an order lowers it. All this is at 0 K, for perfectly ordered crystals, without zero-point energy, spin–orbit coupling, a Hubbard U or long-range dispersion forces."}, "values": {"volume_Å3_per_atom": 9.17, "density_g_per_cm3": 2.85, "formation_energy_eV_per_atom": -2.925, "band_gap_eV": 5.91, "least_direct_gap_eV": 5.94, "magnetic_order": "none"}, "structure": {"cell": {"a": 12.632, "c": 8.363}, "sites": [["Be", "18f", 0.0147, 0.2093, 0.4156], ["Be", "18f", 0.0162, 0.2108, 0.0844], ["Si", "18f", 0.0149, 0.2106, 0.75], ["O", "18f", -0.0004, 0.6667, 0.5834], ["O", "18f", 0.0855, 0.2079, 0.5851], ["O", "18f", 0.0871, 0.2091, 0.2497], ["O", "18f", 0.0863, 0.2089, 0.915]], "relaxed_in": "BLYP", "starting_structure": "a measured one from the Crystallography Open Database", "before_relaxation": {"space_group": "R-3", "cell": {"a": 12.472, "c": 8.251}, "sites": [["Be", "18f", 0.0159, 0.2102, 0.4156], ["Be", "18f", 0.0178, 0.2119, 0.0846], ["Si", "18f", 0.016, 0.2116, 0.7499], ["O", "18f", 0.0001, 0.6672, 0.5834], ["O", "18f", 0.0866, 0.2089, 0.5849], ["O", "18f", 0.0885, 0.2097, 0.2497], ["O", "18f", 0.0878, 0.2101, 0.915]]}}, "measured": ["Measured at an unlisted temperature: a = 12.472 Å and c = 8.251 Å (Downs and Gibbs, American Mineralogist 72, 769, 1987; COD 9001088). The relaxed volume is 4.0% larger. In the measured cell, the relaxed fractional coordinates put every atom within 0.02 Å of its measured place."], "notes_on_the_results": {"notes": ["Relaxed Be₂SiO₄: space group R-3, 42 atoms in the primitive cell, 9.17 Å³ per atom, 2.85 g/cm³", "Neighbours: Be1 and Be2 have 4 O at 1.65 to 1.68 Å [BeO₄ tetrahedron, angles 108 to 114°]. Si has 4 O at 1.65 Å [SiO₄ tetrahedron]. O1, O2, O3 and O4 have 1 Si at 1.65 Å and 2 Be at 1.65 to 1.68 Å. The shortest Be–Be distance is 2.77 Å, Be–Si 2.80 Å and Si–Si 3.79 Å.", "Formation energy: −2.925 eV per atom, from hcp Be (space group P6_3/mmc), Si (space group Fd-3m) and O₂ molecules.", "Magnetism: no moments survive from a start with parallel spins.", "Band gap (BLYP): 5.91 eV, indirect, from a point near k = (0, 0, 0.31) to Γ. At their nearest, the two edges' k-points lie 0.23 Å⁻¹ apart. The least direct gap is 5.94 eV, at Γ. Here k is in the reciprocal axes of the conventional cell."]}, "run_times": {"this_calculation": ["The learned potential PET-MAD, first guess at the structure, which DFT may not use (42 atoms): 22 s on 4 vCPUs (AMD EPYC).", "BLYP single point (42 atoms, 3×3×3 k-mesh, spin-polarised): 8 s on 4 vCPUs (AMD EPYC).", "BLYP single point (42 atoms, 5×5×5 k-mesh): 9 s on 16 vCPUs (Intel Xeon).", "BLYP relaxation (42 atoms, 3×3×3 k-mesh, 6 steps): 7 s on 16 vCPUs (AMD EPYC).", "BLYP single point with band energies (42 atoms, 3×3×3 k-mesh, bands at 51 k-points): 11 s on 16 vCPUs (Intel Xeon).", "BLYP single point with band energies (42 atoms, 3×3×3 k-mesh, bands at 10 k-points): 6 s on 4 vCPUs (AMD EPYC).", "Together these used 9.6 vCPU-minutes."]}}